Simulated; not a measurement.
{"formula": "Nb12MnAl3", "space_group": "Pmmm", "property": "magnetic ordering temperature, exchange couplings and magnons", "method": {"name": "r²SCAN linear response, with a classical Monte Carlo", "program": "The DFT code and UppASD 6.0.2"}, "notes": ["The spins are turned slightly, with all the electrons free to relax, and the energy is mapped on E = −Σ J e·e over pairs of unit vectors, so a positive J favours parallel spins.", "The Curie–Weiss temperature is much rougher than an ordering temperature, and can have the wrong sign where couplings compete.", "A coupling's neighbours are the number of such pairs that an atom of its first site has, on average.", "An element's sites are numbered as they come in the structure.", "The remaining notes are on the crystal's structure and ground state.", "r²SCAN can give a metal moments that are too large, or that the real one lacks, and can choose the wrong order."], "caution": "Some of these results are doubtful; see the notes after them.", "structure": {"cell": {"a": 5.166, "b": 5.173, "c": 10.369}, "sites": [["Nb", "2i", 0.2531, 0, 0], ["Nb", "2j", 0.2492, 0, 0.5], ["Nb", "2r", 0, 0.5, 0.1208], ["Nb", "2r", 0, 0.5, 0.3719], ["Nb", "4v", 0.5, 0.2542, 0.2482], ["Mn", "1f", 0.5, 0.5, 0], ["Al", "1h", 0.5, 0.5, 0.5], ["Al", "2q", 0, 0, 0.2512]], "relaxed_in": "r²SCAN", "starting_structure": "a calculated one from the Alexandria database"}, "values": {"curie_temperature_K": 459, "mean_field_temperature_K": 578, "curie_weiss_temperature_K": 578, "model_keeps_the_order": true, "magnon_bandwidth_meV": 132, "mean_spins_by_hirshfeld_partitioning_μB": {"Mn": 2.94}, "chief_couplings": [{"pair": "Mn–Mn", "distance_Å": 5.17, "neighbours": 4, "J_meV": 19.2}, {"pair": "Mn–Mn", "distance_Å": 7.31, "neighbours": 4, "J_meV": 8.3}, {"pair": "Mn–Mn", "distance_Å": 10.34, "neighbours": 4, "J_meV": 2.3}, {"pair": "Mn–Mn", "distance_Å": 10.37, "neighbours": 2, "J_meV": 6.0}, {"pair": "Mn–Mn", "distance_Å": 11.56, "neighbours": 4, "J_meV": 1.0}, {"pair": "Mn–Mn", "distance_Å": 11.56, "neighbours": 4, "J_meV": 0.2}, {"pair": "Mn–Mn", "distance_Å": 11.59, "neighbours": 4, "J_meV": 2.5}, {"pair": "Mn–Mn", "distance_Å": 11.59, "neighbours": 4, "J_meV": 0.3}]}, "ground_state": {"method": "r²SCAN", "program": "dft", "energy_above_hull_meV_per_atom": 15, "magnetic_order": "ferrimagnetic"}, "notes_on_the_results": {"notes": ["In this calculation it is a metal. The moments on Nb1 (0.42 μB), Nb3 (0.34 μB), Nb4 (0.17 μB) and Nb5 (0.26 μB) count as induced, and not as spins. Induced moments are by Hirshfeld's partitioning. The spins of Mn are given the atoms' own moments, by Hirshfeld's partitioning, since the DFT code's figure for the moment that turns with each is much smaller, or of the other sign. The magnons depend on that choice, and are rough.", "All of one atom's couplings add up to: Mn +149 meV. The model fades them out between 12 and 24 Å, and each sum is of the faded ones, though the chief couplings are given whole.", "In the model this order is stable against every small turn, so no spiral, canting or other order lies lower.", "The magnons are from linear spin-wave theory without anisotropy, and the stiffness D of ħω = Dq² is 10600 meV Å², the geometric mean of three principal values that run from 9700 to 12000. That is an exchange stiffness A of 4.1 pJ/m. The stiffness is for the crystal's own net moment, which is 0.09 times the sum of the model's spins. With the two so far apart, neither stiffness is given as a value. The higher magnons would be broadened by the electrons' spin flips.", "The response is on a k-mesh of 490 points, with a smearing of 0.1 eV.", "A metal's distant couplings converge slowly. In our test on 142 metals of up to 16 atoms, by the force theorem, a k-mesh 1.5 times as fine, with the couplings faded out by 36 Å, changed the mean-field temperature by a median 1%. It changed those stiffnesses and magnon speeds that we would give as values by a median 3%, and one in ten by over 14%, and it reversed the order's stability against small turns in 9 of the metals."]}, "run_times": {"this_property": ["r²SCAN single point (16 atoms, 64 k-points, spin-polarised, light settings): 15 s on 4 vCPUs (AMD EPYC).", "r²SCAN single point with exchange couplings (16 atoms, 490 k-points, spin-polarised): 11 min on 16 vCPUs (Intel Xeon).", "UppASD, classical Heisenberg Monte Carlo temperature scan with the model's ground state and spin waves (1 spin and 112 couplings per cell, supercells of some thousands of spins): 2.4 min on 2 vCPUs (AMD EPYC).", "Together these used 3.0 vCPU-hours."]}}